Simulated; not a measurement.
{"formula": "Ag3PtI2Br6", "space_group": "C2/m", "property": "relaxed structure and formation energy", "method": {"name": "r²SCAN+rVV10", "program": "dft"}, "notes": ["A learned potential took the relaxation's first steps, and DFT finished it. No distortion of lower symmetry was looked for, except any that an order of spins or orbitals brings, so the crystal may be unstable against one.", "The values with spin–orbit coupling rest on a further run, with no atom moved. All the others leave it out.", "The hull is built from a list of measured and predicted phases of these elements, in the same method. Most of those were relaxed by a learned potential and then loosely by DFT, which in a few left the potential's cell as it was.", "In our tests the cohesive energies of 22 transition metals missed by 0.4 eV per atom on average, and a compound carries its elements' errors in proportion.", "The states at the Fermi level are averaged over about 0.1 eV.", "A label such as Ag1 counts that element's sites, in the structure's order.", "The formation energy is relative to fcc Ag, fcc Pt, solid I₂ and solid Br₂.", "Our list of phases has no other structure of this formula, so none was compared."], "caution": "Some of these results are doubtful; see the notes after them.", "values": {"formation_energy_eV_per_atom": -0.318, "energy_above_hull_meV_per_atom": 39, "cohesive_energy_eV_per_atom": 2.6, "band_gap_eV": 0.0, "states_at_fermi_level_per_eV_per_atom": 0.59, "unenhanced_sommerfeld_coefficient_mJ_per_K2_per_mol_of_atoms": 1.38, "density_g_per_cm3": 6.25, "volume_Å3_per_atom": 27.71, "magnetic_order": "none", "formation_energy_with_spin_orbit_eV_per_atom": -0.315, "band_gap_with_spin_orbit_eV": 0.0, "states_at_fermi_level_with_spin_orbit_per_eV_per_atom": 0.58, "dimensions_of_bonding": 3, "is_polar": false, "nearest_neighbours_Å": {"Pt–Br": 2.49, "Ag–I": 2.77, "Ag–Br": 2.84}, "neighbours": {"Ag1": "2 I at 2.77 Å and 4 Br at 2.88 Å [AgI₂Br₄ octahedron, angles 82 to 98°]", "Ag2": "4 Br (2 at 2.84 and 2 at 2.87 Å) and 2 I at 2.89 Å [AgBr₄I₂ octahedron, angles 76 to 104°]", "Pt": "6 Br (2 at 2.49 and 4 at 2.50 Å) [PtBr₆ octahedron]", "I": "3 Ag (1 at 2.77 and 2 at 2.89 Å)", "Br1": "1 Pt at 2.49 Å and 2 Ag at 2.87 Å", "Br2": "1 Pt at 2.50 Å and 2 Ag at 2.84 and 2.88 Å"}, "shortest_distances_of_other_pairs_Å": {"Ag–Ag": 3.86}, "lowest_mixture_of_other_formulas": [{"formula": "Ag2PtBr6", "space_group": "R-3", "share_of_atoms": 0.562, "formation_energy_eV_per_atom": -0.411, "structure_is_from": "our own calculations"}, {"formula": "AgBr", "space_group": "Fm-3m", "share_of_atoms": 0.25, "formation_energy_eV_per_atom": -0.436, "structure_is_from": "the Materials Project"}, {"formula": "PtI4", "space_group": "Pbca", "share_of_atoms": 0.104, "formation_energy_eV_per_atom": -0.167, "structure_is_from": "the Materials Project"}, {"formula": "I2", "share_of_atoms": 0.083}], "energy_above_that_mixture_meV_per_atom": 39}, "structure": {"cell": {"a": 14.142, "b": 7.722, "c": 6.092, "beta": 91.34}, "sites": [["Ag", "2a", 0, 0, 0], ["Ag", "4f", 0.25, 0.25, 0.5], ["Pt", "2d", 0, 0.5, 0.5], ["I", "4i", 0.1816, 0, 0.1807], ["Br", "4i", 0.3608, 0, 0.7418], ["Br", "8j", 0.0773, 0.2681, 0.7285]], "relaxed_in": "r²SCAN+rVV10", "before_relaxation": {"source": "a calculated one from the Alexandria database", "space_group": "C2/m", "cell": {"a": 14.364, "b": 7.954, "c": 6.283, "beta": 93.44}, "sites": [["Ag", "2a", 0, 0, 0], ["Ag", "4f", 0.25, 0.25, 0.5], ["Pt", "2d", 0, 0.5, 0.5], ["I", "4i", 0.1793, 0, 0.1911], ["Br", "4i", 0.3627, 0, 0.7277], ["Br", "8j", 0.0785, 0.2723, 0.7278]]}}, "notes_on_the_results": {"notes": ["Through its 2 I and 4 Br, Ag1 shares corners with 8 Ag (Ag–I/Br–Ag 124 to 126°) and 4 Pt. Through its 2 I and 4 Br, Ag2 shares edges with 2 Ag and 2 Pt, and corners with 4 Ag (Ag–I/Br–Ag 124 to 126°). Through its 6 Br, Pt shares edges with 4 Ag, and corners with 4 Ag.", "No lower state came from starting with parallel or opposed spins.", "Its Fermi level lies about 0.3 eV below a gap of about 0.7 eV, with 1 hole between them for every 12 atoms.", "In our runs, under 1% of the halogen-rich crystals that began from a measured structure were metals without moments. So the real crystal may distort, split its valences or take moments, and have a gap, though HSE06 seldom opened one in such a metal's own structure."], "on_the_method": {"known_error": "On compounds with a large volume per atom in our tests, it missed measured formation enthalpies by 0.06 eV per atom and volumes by 1.7% on average. Its competing phases and elements may have used any of our builds. Put on one zero, their energies agreed within 0.13 meV per atom in nine of ten, but about one magnetic run in fifty ended in another state."}}, "run_times": {"relaxation_and_ground_state": ["The learned potential PET-MAD, first guess at the structure, which DFT may not use (12 atoms): 10 s on 4 vCPUs (AMD EPYC).", "r²SCAN+rVV10 single point, 2 runs (12 atoms): 18 s (60 k-points, light settings) and 45 s (30 k-points, spin-polarised) on 4 vCPUs (Intel Xeon).", "r²SCAN+rVV10 single point, 8 runs (12 atoms): from 4 s to 19 s (both of those: 60 k-points, spin-polarised, light settings) on 16 vCPUs, summing to 96 s.", "r²SCAN+rVV10 relaxation (12 atoms, 120 k-points, 6 steps): 32 s on 16 vCPUs (Intel Xeon).", "r²SCAN+rVV10 single point with band energies (12 atoms, 150 k-points, bands at 229 k-points): 45 s on 16 vCPUs (Intel Xeon).", "r²SCAN+rVV10 single point with density of states (12 atoms, 60 k-points, 480-point k-mesh for the density of states): 18 s on 16 vCPUs (Intel Xeon).", "r²SCAN+rVV10+SOC single point with density of states (12 atoms, 60 k-points, 480-point k-mesh for the density of states): 2.3 min on 16 vCPUs (Intel Xeon).", "Together these used 93 vCPU-minutes."]}}